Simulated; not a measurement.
{"formula": "Rb2AmBr6", "space_group": "C2/m", "property": "electric field gradients and quadrupole couplings", "method": {"name": "r²SCAN+rVV10", "program": "dft", "known_error": "In our tests on 74 crystals, none a known magnet or with a U, 83 quadrupole couplings lay typically 10% from the measured ones, but small ones can be far off, and in four salts with nearly degenerate d orbitals Fe's Mössbauer splittings were mostly 1.6 to 3 times too large."}, "notes": ["The gradients are for atoms at rest. Vzz is the tensor's principal value of largest size. A coupling is the size of eQVzz/h, for the isotope's tabulated quadrupole moment Q (Stone, IAEA, INDC(NDS)-0833, 2021). A site's number counts its element's sites in the structure's order.", "Spin–orbit coupling is left out, which can move the gradients at and beside Am. In our tests it moved some heavy elements' by next to nothing, and Bi's in Bi₂Se₃ by over half.", "The gradients are those of the magnetic state, whose order, uneven filling of the orbitals or slight distortion can give a site a gradient or an asymmetry that the structure's symmetry forbids. Where it makes a site's atoms differ, the largest is given. An NQR line leaves out the hyperfine field of that order, which would split it.", "The remaining notes are on the crystal's structure and ground state.", "Nearly all the compounds of Am from which the hull is built are copies of like elements' compounds, so a missing competing phase is likelier than usual.", "A partly filled 5f shell has several states in r²SCAN, and a calculation can end in one that is up to 0.1 eV per atom above the lowest, with another gap and another ranking of the magnetic orders. An order of the 5f electrons can distort a crystal far more here than it really does: in our tests it strained a cubic one by 3.5%. In our tests against measurement, r²SCAN bound trivalent americium too weakly, by about 0.8 eV for each Am atom, and tetravalent by 0.4. So it can make americium divalent where it really isn't.", "r²SCAN puts the filled 5f levels of americium too high and the empty ones too low, so the real gap may be much wider than r²SCAN's, as it was by 1.5 to 2 eV in our tests of three dioxides.", "r²SCAN+rVV10 can choose the wrong magnetic order, or give one to a crystal that really has none."], "caution": "Some of these results are doubtful; see the notes after them.", "values": {"sites": {"Rb": {"Vzz_1e21_V_per_m2": -1.01, "asymmetry": 0.78, "isotope": "87Rb", "quadrupole_coupling_size_MHz": 3.25, "highest_NQR_line_MHz": 1.78}, "Am": {"Vzz_1e21_V_per_m2": null}, "Br1": {"Vzz_1e21_V_per_m2": 3.79, "asymmetry": 0.91, "Vzz_axis": "towards a neighbouring Am", "isotope": "79Br", "quadrupole_coupling_size_MHz": 28.3, "highest_NQR_line_MHz": 16.0}, "Br2": {"Vzz_1e21_V_per_m2": 17.6, "asymmetry": 0.24, "Vzz_axis": "towards a neighbouring Am", "isotope": "79Br", "quadrupole_coupling_size_MHz": 131, "highest_NQR_line_MHz": 66.3}}}, "structure": {"cell": {"a": 13.189, "b": 7.568, "c": 6.214, "beta": 92.43}, "sites": [["Rb", "4i", 0.3303, 0, 0.7553], ["Am", "2a", 0, 0, 0], ["Br", "4i", 0.175, 0, 0.2673], ["Br", "8j", 0.0865, 0.2594, 0.7616]], "relaxed_in": "r²SCAN+rVV10", "starting_structure": "a guess, made by putting other elements into a structure that a learned potential had relaxed, and scaling its cell"}, "ground_state": {"method": "r²SCAN+rVV10", "program": "dft", "energy_above_hull_meV_per_atom": 49, "magnetic_order": "ferromagnetic", "kind_of_order_is_decided_in_this_method": false}, "notes_on_the_results": {"notes": ["In 10²¹ V/m², Vzz comes out as −9.22 (asymmetry 0.22) at Am. That isn't given as a value, since the f shell may be partly filled, and this calculation can't be relied on for which of its orbitals are filled.", "By Löwdin's projections, Br1's p orbital along the axis of Vzz holds 1.78 electrons, and the two across it 1.82 each on average; Br2's p orbital along the axis of Vzz holds 1.67 electrons, and the two across it 1.85 each on average. These counts move charge from anions to cations, so they compare only between sites with like neighbours, and to about 0.03 electron. In our tests an imbalance of under 0.2 electron followed the gradient poorly.", "Where the asymmetry is near 1, Vzz's sign and axis say little.", "The remaining notes are on the crystal's structure and ground state.", "The crystal's relaxation began in space group P-3m1 with 9 atoms in the primitive cell, and didn't keep that symmetry.", "Another structure of this formula, one built by analogy with a form of Rb₂CeBr₆, in space group P2_1/c, lies 12 meV per atom below the crystal.", "The ground state's moments on americium are the spins alone, without the orbital moments that spin–orbit coupling brings. The real moments on americium, and their order, may be quite different, or they may vanish.", "The magnetic order is undecided, since the lowest states are too close to rank with confidence.", "The gap depends on the order: in r²SCAN+rVV10 and on the same k-points, another state, with opposed spins and no net moment, has a gap that is 0.11 eV wider."]}, "run_times": {"this_property": ["r²SCAN+rVV10 single point with electric field gradients (9 atoms, 120 k-points, spin-polarised): 36 s on 16 vCPUs (Intel Xeon).", "r²SCAN+rVV10 single point (9 atoms, 120 k-points, spin-polarised): 51 s on 16 vCPUs (Intel Xeon).", "Together these used 23 vCPU-minutes."]}}